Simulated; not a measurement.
{"formula": "CsMnH3", "space_group": "P6_3/mmc", "property": "magnetic ground state among collinear orders", "method": {"name": "r²SCAN", "program": "dft", "known_error": "On insulators without a U in our tests, it told rightly whether a magnet has a net moment or is an antiferromagnet in 124 of 135, missed measured ordered moments by 0.4 μB on average, and gave an order to 9 of 22 that really have none. Its competing phases and elements may have used any of our builds. Put on one zero, their energies agreed within 0.13 meV per atom in nine of ten, but about one magnetic run in fifty ended in another state."}, "notes": ["The moments are spins alone, and a site's is that within a sphere whose radius is about 0.4 of its atom's shortest bond."], "caution": "Some of these results are doubtful; see the notes after them.", "values": {"magnetic_order": "antiferromagnetic", "kind_of_order_is_decided_in_this_method": true, "net_moment_μB_per_formula_unit": 0.0, "site_moments_μB": {"Mn": [3.56, -3.56]}, "list_of_orders": [{"order": "the ground state's order (spins opposed in all of the Mn–Mn pairs at 2.50 Å and 2/3 at 6.42 Å)", "energy_meV_per_magnetic_atom": -23}, {"order": "spins opposed in all of the Mn–Mn pairs at 2.50 Å and none at 6.42 Å", "energy_meV_per_magnetic_atom": -21}, {"order": "spins opposed in none of the Mn–Mn pairs at 2.50 Å and 2/3 at 6.42 Å", "energy_meV_per_magnetic_atom": -0.8}, {"order": "parallel spins", "energy_meV_per_magnetic_atom": 0}]}, "structure": {"cell": {"a": 6.381, "c": 5.151}, "sites": [["Cs", "2c", "1/3", "2/3", 0.25], ["Mn", "2a", 0, 0, 0], ["H", "6h", 0.8712, 0.7424, 0.25]], "relaxed_in": "r²SCAN", "starting_structure": "a calculated one, made by putting other elements into a structure from the Materials Project or the Crystallography Open Database and relaxing it with the learned potential PET-OMat"}, "ground_state": {"method": "r²SCAN", "program": "dft", "energy_above_hull_meV_per_atom": 11}, "notes_on_the_results": {"notes": ["By their coarse meshes of k-points, the list's energies can be several meV off.", "Spins are opposed in all of the Mn–Mn pairs at 2.58 Å. The spins form alternating (102) layers, 2.3 Å apart.", "This is the lowest state found from 11 collinear starts. The list's distances and energies, per Mn, are from rougher runs with fewer k-points, on the structure relaxed from parallel spins. With the two compared states relaxed and with the full k-points, this state lies 64 meV per Mn below parallel spins. The list leaves out further states, from +95 up. In the list, the states at −0.8 and 0 are metals.", "This order ends lower than in the list, after a relaxation that strains the crystal by up to 2.8% and shifts atoms by up to 0.06 Å.", "Without a U, the gap in r²SCAN of a compound with moments on an open d shell can be several times too narrow."]}}